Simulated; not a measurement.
{"formula": "Mn2Sb2O7", "space_group": "P3_121", "property": "band gap and magnetic moments under pressure", "method": {"name": "r²SCAN+U (U = 1.7 eV on Mn), from cells of slightly less and more volume with the shape and atoms relaxed, at 0 K", "program": "dft", "known_error": "In our tests of r²SCAN on nine mostly stiff crystals without moments, the gap's dE/d ln V was on average 1.0 eV from the measured one and its dE/dP 7 meV per GPa, though a soft crystal's error per GPa can be many times that, and those tests say nothing of a magnet's slopes."}, "notes": ["The slopes leave out spin–orbit coupling, which can change them.", "The remaining notes are on the crystal's structure and ground state.", "In our tests on oxides of divalent Mn or Ni, the gap in r²SCAN with a U was mostly too narrow, by up to 1.8 eV.", "r²SCAN+U can choose the wrong magnetic order, or give one to a crystal that really has none."], "caution": "Some of these results are doubtful; see the notes after them.", "values": {"gap_slope_with_pressure_meV_per_GPa": null, "gap_slope_with_log_volume_eV": null, "least_direct_gap_slope_with_log_volume_eV": null, "log_moment_slope_with_log_volume": null, "hydrostatic_bulk_modulus_GPa": null}, "structure": {"cell": {"a": 7.237, "c": 17.362}, "sites": [["Mn", "3a", 0.132, 0, "1/3"], ["Mn", "3b", 0.1816, 0, "5/6"], ["Mn", "6c", 0.1244, 0.4873, 0.3302], ["Sb", "3a", 0.6874, 0, "1/3"], ["Sb", "3b", 0.6664, 0, "5/6"], ["Sb", "6c", 0.1635, 0.5002, 0.8293], ["O", "6c", 0.031, 0.2286, 0.5298], ["O", "6c", 0.0373, 0.1848, 0.0545], ["O", "6c", 0.0558, 0.6126, 0.4645], ["O", "6c", 0.0589, 0.6896, 0.0535], ["O", "6c", 0.1529, 0.5605, 0.72], ["O", "6c", 0.1751, 0.435, 0.9374], ["O", "6c", 0.1974, 0.5544, 0.1905]], "relaxed_in": "r²SCAN+U (U = 1.7 eV on Mn)", "starting_structure": "a measured one from the Crystallography Open Database"}, "ground_state": {"method": "r²SCAN+U", "program": "dft", "energy_above_hull_meV_per_atom": 21, "band_gap_eV": 0.97, "band_gap_with_spin_orbit_eV": 0.98, "magnetic_order": "ferrimagnetic", "kind_of_order_is_decided_in_this_method": false}, "notes_on_the_results": {"notes": ["The atoms move on by up to 0.35 Å once they are relaxed more tightly, even with no strain, so the numbers that follow may be far off, and don't count as results. With 2% less and more volume (steps of 0.02 in ln V), and the shape and atoms relaxed, in the same magnetic order, the pressure changes by +2.71 and −2.44 GPa, which is a bulk modulus of 129 GPa. Each 1% of volume changes a by 0.33% and c by 0.34%. The r²SCAN+U gap changes by +27 meV when squeezed and by −27 meV when stretched, so dE/d ln V is −1.35 eV and dE/dP is 10.5 meV per GPa. The least direct gap changes by +33 meV when squeezed and by −58 meV when stretched. Those make no single slope. The squeezed side alone gives a dE/d ln V of −1.66 eV and the stretched side −2.92, and neither counts as a result. The integral of the spin density's size, which is 0.89 μB per atom, changes by −0.08% when squeezed and by +0.04% when stretched, so d ln m/d ln V is 0.03.", "Its elastic constants didn't settle whether the structure is mechanically stable, and these results are for it with its symmetry kept.", "The remaining notes are on the crystal's structure and ground state.", "The magnetic order is undecided, since the lowest states are too close to rank with confidence.", "The gap depends on the order: in r²SCAN+U and on the same k-points, another state, with a net moment of 5.0 μB per formula unit, has a gap that is 0.08 eV narrower."]}, "run_times": {"this_property": ["r²SCAN+U relaxation in a fixed cell, 5 runs (66 atoms, 75 k-points, spin-polarised): from 4.5 min (5 steps) to 7.2 min (8 steps) on 16 vCPUs (AMD EPYC), summing to 29 min.", "r²SCAN+U single point with band energies, 3 runs (66 atoms, 75 k-points, bands at 11 k-points, spin-polarised): 78 to 89 s each on 16 vCPUs (AMD EPYC), summing to 4.2 min.", "Together these used 8.9 vCPU-hours."]}}